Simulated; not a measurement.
{"material": "amorphous SiO₂/largely crystalline HfO₂ with an oxide layer of 75% P and 25% La", "family": "dipole layers between amorphous silica and largely crystalline hafnia", "design": {"dopant": "La", "codopant": "P", "share": 75}, "added_cations_1e14_per_cm2": {"La": 1.81, "P": 5.44}, "method": "Learned potentials made this structure. NEP89 quenched the two films, and PET-MAD relaxed them, and then, with every mass set to 25 u, melted the middle of the stack at 5000 K, held it at 3200 K for 4.5 ps, cooled it to 1400 K in 9 ps and then to 100 K, and relaxed it. r²SCAN at 500 eV (PAW, Γ point, dipole correction) then relaxed it for up to 12 steps, towards 0.12 eV/Å. Atoms tagged 0 stayed where the potentials put them, and those tagged 2 moved as one body. The undoped stacks' and crystalline oxides' values were calculated beforehand in the DFT code, with the same PAW files. A threshold shift is the vacuum step of a blank, which is the same stack with a layer of HfO₂, less this stack's. In trials with P alone, no chain of bonds joined the silica to the hafnia in 3 of 16 cells. The shift of such a cell is that of two separate faces with the oxide between them, and not of a bonded gate stack.", "check_against_measurements": "This method missed its check: for six elements, differences between mean shifts were 0.32 V off, where 0.25 was allowed and predicting no change gives 0.44. That supports a large change's direction, and not its size. The other quantities are unchecked. No measured shift was compared for P.", "limits": "There is no silicon channel, gate metal or fixed charge, and the layer was put at the interface by hand. The potentials have no explicit long-range electrostatics. PET-MAD's energies favour large dipoles more than r²SCAN's do, so it probably exaggerates differences between layers. The slab's free faces can set its gap. The melt's height is fixed by an assumed volume for each oxide, which the added thickness mostly repeats.", "note": "This is one small glass. Its step scatters from glass to glass by 0.6 to 1.2 V, depending on the layer, so only the mean of many is a prediction. A state's shares are as the DFT code divides it among the atoms, and another division would give other shares.", "zero_of_the_shifts": "The blank only adds HfO₂ to HfO₂, which should shift nothing, yet its vacuum step lies 0.26 ± 0.05 V from that of the stack with no layer, for an unknown cause. So the zero of these shifts is unsure by about that much, and those from the blank were mostly more negative than the measured ones.", "threshold_shift_of_all_cells_V": {"mean": -0.51, "standard_error": 0.103, "cells": 127, "mean_from_the_stack_with_no_layer": -0.246}, "r2SCAN": {"vacuum_step_hafnia_less_silica_eV": -0.068, "slab_gap_eV": 3.586, "highest_filled_state_shares": {"O": 0.93, "Si": 0.0, "Hf": 0.07, "P": 0.0, "La": 0.0}, "lowest_empty_state_shares": {"O": 0.58, "Si": 0.42, "Hf": 0.0, "P": 0.0, "La": 0.0}, "threshold_shift_V": -0.958, "largest_force_left_eV_per_angstrom": 0.462, "dopants": {"La": {"effective_coordination_number": 4.68, "oxygen_bond_angstrom": 2.374, "share_of_its_oxygens_on_Si": 0.0, "share_of_its_oxygens_on_Hf": 0.44}, "P": {"effective_coordination_number": 3.92, "oxygen_bond_angstrom": 1.537, "share_of_its_oxygens_on_Si": 0.17, "share_of_its_oxygens_on_Hf": 0.52}}, "Si_O_Si_bridges": 46, "oxygens_on_one_Si": 4, "O_O_bonds": 0}, "structure_from_the_learned_potentials": {"cell_angstrom": [10.5, 10.5, 30.0], "elements": "O Si O Si O O O O O O Si O Si O O O O Si O Si O O O Si O O Si O O O O Si Si Si O O Si O Si O O O O O O O Si Si Si O Si O Si Si O Si O O O O Si O Si Si O O O O O O Si O O Hf O O O O O O O Hf O O Hf O O Hf Hf Hf Hf O O O O O Hf O O O O O Hf O Hf Hf Hf O Hf O Hf Hf O O O Hf O Hf Hf O O O O Hf O O O O O O Hf O O Hf O O Hf O O Hf Hf O O O O O P O O P O La P O P O O O La O O O O P O O O P O O", "tags": "10001100010110110101101110011001111100011100111000100111100001000000010011211212221112221112221121211221212112211211211221221222211222112112221111111111111111111111111111", "positions_angstrom": [[1.117, 3.108, 10.206], [8.499, 0.38, 6.371], [6.005, 5.307, 7.964], [9.253, 5.872, 6.906], [7.376, 2.589, 11.862], [7.038, 4.16, 9.878], [2.183, 1.842, 8.152], [8.112, 10.235, 7.815], [0.698, 2.908, 6.232], [6.856, 1.049, 9.693], [9.8, 2.844, 7.079], [9.707, 5.726, 10.39], [0.983, 1.817, 9.243], [5.594, 0.103, 7.345], [2.915, 3.447, 12.012], [9.012, 0.641, 11.287], [1.512, 9.627, 7.821], [6.318, 8.156, 10.783], [10.091, 1.973, 8.415], [8.55, 6.389, 9.584], [4.422, 3.849, 9.768], [7.318, 10.379, 5.359], [6.5, 0.253, 12.209], [4.009, 4.395, 11.266], [4.838, 7.834, 11.285], [7.854, 5.862, 6.074], [1.434, 7.113, 6.057], [0.306, 9.524, 12.31], [2.76, 8.207, 9.781], [1.994, 0.681, 5.792], [9.397, 4.352, 7.445], [0.774, 8.101, 12.929], [0.102, 0.456, 11.609], [1.306, 3.157, 11.827], [6.293, 9.101, 9.476], [9.531, 4.37, 15.399], [5.011, 2.874, 6.157], [5.503, 6.865, 5.856], [4.252, 7.87, 5.864], [7.197, 6.875, 10.186], [2.258, 7.81, 12.317], [0.881, 0.49, 10.165], [9.069, 6.907, 8.17], [4.816, 9.271, 5.148], [0.777, 8.18, 14.549], [3.293, 5.821, 11.005], [7.002, 4.109, 11.558], [2.5, 8.381, 8.213], [2.096, 2.129, 6.548], [8.59, 2.023, 6.349], [3.266, 7.429, 11.119], [5.71, 4.23, 5.575], [5.738, 3.947, 8.84], [9.735, 5.466, 12.061], [8.158, 5.042, 12.24], [7.473, 1.121, 11.218], [0.335, 4.346, 12.353], [1.685, 7.072, 7.677], [0.053, 6.23, 5.939], [9.991, 10.393, 6.065], [1.025, 9.971, 6.291], [5.48, 4.503, 12.012], [6.66, 10.376, 8.527], [6.28, 5.552, 6.363], [3.852, 8.416, 7.331], [5.303, 1.534, 5.274], [3.381, 3.003, 6.122], [5.571, 2.79, 7.701], [1.128, 8.597, 5.462], [0.759, 1.729, 12.412], [5.718, 0.02, 5.722], [2.946, 6.941, 5.371], [3.009, 10.352, 19.238], [0.902, 1.458, 16.78], [6.47, 9.253, 23.032], [8.208, 5.57, 21.16], [1.42, 5.368, 21.224], [6.468, 4.006, 23.033], [1.175, 0.314, 21.164], [8.221, 3.68, 24.844], [8.22, 8.931, 24.845], [4.718, 5.12, 23.327], [8.201, 3.701, 17.436], [1.382, 8.058, 20.907], [9.832, 0.699, 20.397], [9.969, 9.254, 23.028], [1.227, 1.238, 24.792], [8.219, 10.369, 23.318], [1.428, 4.519, 18.815], [2.945, 1.29, 20.676], [8.213, 4.171, 19.377], [9.972, 1.279, 22.837], [4.721, 1.238, 24.791], [2.966, 4.007, 23.034], [4.589, 2.429, 20.934], [8.315, 8.996, 17.655], [4.72, 10.368, 23.319], [4.748, 10.482, 21.169], [1.217, 3.678, 24.852], [2.649, 5.247, 14.508], [6.695, 3.124, 20.128], [6.469, 6.53, 22.842], [2.969, 7.784, 24.423], [7.164, 8.322, 19.834], [2.968, 2.531, 24.419], [4.803, 3.965, 19.681], [9.97, 2.533, 24.42], [2.998, 8.528, 15.632], [1.375, 9.0, 19.053], [1.215, 8.931, 24.846], [1.219, 5.118, 23.326], [10.28, 6.51, 20.603], [2.934, 1.678, 17.108], [2.972, 1.284, 22.831], [8.087, 0.132, 21.199], [2.935, 6.729, 20.625], [4.715, 3.678, 24.847], [6.396, 6.582, 20.744], [4.792, 9.285, 19.304], [9.972, 4.003, 23.033], [8.212, 1.241, 24.789], [2.335, 2.926, 19.686], [1.225, 6.49, 24.795], [1.218, 10.37, 23.318], [1.102, 6.592, 19.004], [2.974, 6.534, 22.839], [2.968, 9.258, 23.037], [9.969, 6.53, 22.842], [8.221, 6.49, 24.797], [10.12, 4.674, 19.71], [6.39, 1.228, 20.669], [6.467, 1.28, 22.833], [4.72, 8.927, 24.845], [6.47, 7.782, 24.424], [5.35, 8.508, 17.488], [9.061, 2.326, 19.836], [9.97, 7.786, 24.421], [4.847, 3.091, 17.855], [4.76, 7.81, 20.727], [6.467, 2.532, 24.417], [8.221, 5.12, 23.324], [4.719, 6.487, 24.801], [1.261, 10.413, 15.516], [4.734, 5.331, 21.254], [6.086, 0.332, 18.902], [10.197, 6.91, 12.605], [4.255, 2.317, 16.683], [1.538, 2.938, 15.235], [9.459, 1.878, 16.157], [6.886, 9.59, 13.239], [0.968, 8.473, 17.06], [3.813, 6.799, 16.95], [8.458, 8.266, 18.954], [5.714, 9.214, 14.091], [9.406, 3.412, 16.503], [3.157, 7.982, 18.816], [3.951, 3.429, 15.586], [2.274, 4.75, 16.885], [6.658, 10.053, 16.35], [8.083, 9.928, 14.068], [6.322, 5.382, 19.154], [9.676, 8.884, 19.786], [0.438, 0.404, 18.513], [1.54, 8.919, 15.71], [8.852, 6.788, 18.907], [0.202, 3.351, 17.521], [5.231, 1.349, 16.088], [2.459, 4.12, 15.456], [3.391, 5.38, 19.086], [7.215, 8.482, 12.103]]}, "structure_after_r2SCAN": {"cell_angstrom": [10.5, 10.5, 30.0], "elements": "O Si O Si O O O O O O Si O Si O O O O Si O Si O O O Si O O Si O O O O Si Si Si O O Si O Si O O O O O O O Si Si Si O Si O Si Si O Si O O O O Si O Si Si O O O O O O Si O O Hf O O O O O O O Hf O O Hf O O Hf Hf Hf Hf O O O O O Hf O O O O O Hf O Hf Hf Hf O Hf O Hf Hf O O O Hf O Hf Hf O O O O Hf O O O O O O Hf O O Hf O O Hf O O Hf Hf O O O O O P O O P O La P O P O O O La O O O O P O O O P O O", "tags": "10001100010110110101101110011001111100011100111000100111100001000000010011211212221112221112221121211221212112211211211221221222211222112112221111111111111111111111111111", "positions_angstrom": [[1.095, 3.172, 10.129], [8.499, 0.38, 6.371], [6.005, 5.307, 7.964], [9.253, 5.872, 6.906], [7.179, 2.572, 11.911], [7.034, 4.055, 9.873], [2.183, 1.842, 8.152], [8.112, 10.235, 7.815], [0.698, 2.908, 6.232], [6.794, 1.053, 9.673], [9.8, 2.844, 7.079], [9.678, 5.945, 10.64], [0.986, 1.859, 9.226], [5.594, 0.103, 7.345], [2.94, 3.46, 11.849], [8.959, 0.796, 11.213], [1.512, 9.627, 7.821], [6.301, 8.073, 10.674], [10.091, 1.973, 8.415], [8.628, 6.466, 9.657], [4.406, 3.909, 9.724], [7.318, 10.379, 5.359], [6.478, 0.154, 12.131], [3.983, 4.525, 11.203], [4.841, 7.836, 11.276], [7.854, 5.862, 6.074], [1.434, 7.113, 6.057], [0.203, 9.633, 12.194], [2.796, 8.319, 9.763], [1.994, 0.681, 5.792], [9.397, 4.352, 7.445], [0.764, 8.272, 12.853], [0.044, 0.582, 11.547], [1.321, 3.257, 11.741], [6.279, 9.073, 9.414], [9.787, 5.092, 14.265], [5.011, 2.874, 6.157], [5.503, 6.865, 5.856], [4.252, 7.87, 5.864], [7.137, 6.802, 10.049], [2.222, 7.965, 12.213], [0.872, 0.544, 10.143], [9.069, 6.907, 8.17], [4.816, 9.271, 5.148], [0.928, 8.619, 14.449], [3.244, 5.902, 10.762], [6.964, 4.122, 11.544], [2.5, 8.381, 8.213], [2.096, 2.129, 6.548], [8.59, 2.023, 6.349], [3.252, 7.474, 11.075], [5.71, 4.23, 5.575], [5.738, 3.947, 8.84], [9.721, 5.506, 12.491], [8.129, 4.979, 12.285], [7.389, 1.161, 11.195], [0.427, 4.481, 12.221], [1.685, 7.072, 7.677], [0.053, 6.23, 5.939], [9.991, 10.393, 6.065], [1.025, 9.971, 6.291], [5.467, 4.641, 11.918], [6.66, 10.376, 8.527], [6.28, 5.552, 6.363], [3.852, 8.416, 7.331], [5.303, 1.534, 5.274], [3.381, 3.003, 6.122], [5.571, 2.79, 7.701], [1.128, 8.597, 5.462], [0.704, 1.852, 12.344], [5.718, 0.02, 5.722], [2.946, 6.941, 5.371], [3.814, 11.441, 18.434], [1.345, 2.293, 15.944], [7.262, 10.178, 22.166], [8.971, 6.461, 20.281], [2.195, 6.268, 20.395], [7.259, 4.932, 22.167], [1.982, 1.169, 20.264], [9.012, 4.606, 23.978], [9.011, 9.857, 23.979], [5.509, 6.046, 22.461], [8.758, 4.82, 16.501], [2.196, 8.934, 20.139], [10.598, 1.821, 19.677], [10.76, 10.18, 22.162], [2.018, 2.163, 23.926], [9.01, 11.295, 22.453], [2.174, 5.45, 17.804], [3.705, 2.363, 19.845], [8.974, 5.224, 18.513], [10.763, 2.205, 21.972], [5.512, 2.163, 23.925], [3.758, 4.933, 22.168], [5.361, 3.446, 20.016], [9.179, 10.05, 17.013], [5.512, 11.294, 22.454], [5.554, 11.466, 20.34], [2.009, 4.604, 23.986], [3.371, 5.685, 13.363], [7.445, 4.006, 18.976], [7.261, 7.456, 21.976], [3.76, 8.71, 23.557], [8.01, 9.236, 19.114], [3.76, 3.457, 23.553], [5.624, 4.941, 18.703], [10.761, 3.459, 23.554], [3.237, 9.438, 14.955], [2.173, 10.136, 18.508], [2.006, 9.857, 23.98], [2.01, 6.044, 22.46], [11.105, 7.43, 19.742], [3.354, 2.391, 16.25], [3.763, 2.21, 21.965], [8.869, 1.114, 20.317], [3.705, 7.588, 19.723], [5.506, 4.604, 23.981], [7.15, 7.535, 19.913], [5.51, 10.26, 18.575], [10.764, 4.929, 22.167], [9.004, 2.167, 23.923], [2.875, 3.853, 18.837], [2.017, 7.416, 23.929], [2.009, 11.296, 22.452], [1.984, 7.417, 18.204], [3.765, 7.46, 21.973], [3.759, 10.184, 22.171], [10.76, 7.455, 21.976], [9.012, 7.415, 23.931], [10.91, 5.628, 18.733], [7.166, 2.218, 19.82], [7.259, 2.206, 21.967], [5.512, 9.853, 23.979], [7.262, 8.707, 23.558], [6.159, 9.454, 16.827], [9.817, 3.435, 19.146], [10.761, 8.712, 23.555], [5.296, 3.758, 17.044], [5.517, 8.732, 19.907], [7.259, 3.458, 23.551], [9.012, 6.045, 22.458], [5.511, 7.413, 23.935], [1.325, 11.112, 14.823], [5.5, 6.231, 20.348], [6.889, 1.252, 18.102], [10.215, 7.068, 12.738], [4.735, 2.947, 15.886], [2.053, 3.697, 14.419], [9.817, 2.761, 15.352], [6.987, 9.47, 13.063], [1.469, 9.499, 16.701], [4.646, 7.975, 16.003], [9.306, 9.212, 18.244], [5.928, 8.986, 13.995], [9.856, 4.304, 15.572], [3.869, 9.027, 18.041], [4.518, 3.984, 14.712], [2.975, 5.621, 15.83], [7.503, 11.038, 15.815], [8.224, 9.927, 13.772], [7.096, 6.38, 18.273], [10.505, 9.715, 19.138], [1.02, 1.49, 17.775], [1.771, 9.684, 15.231], [9.661, 7.733, 18.047], [0.698, 4.395, 16.427], [5.675, 1.911, 15.362], [3.123, 4.792, 14.517], [4.182, 6.279, 18.088], [7.312, 8.404, 11.929]]}, "run_times": ["melt and quench of 2 cells with the learned potential PET-MAD, 64 runs (170 atoms): 2,454 to 5,757 s each on 4 vCPUs (AMD EPYC, Intel Xeon).", "r²SCAN relaxation, 128 runs (170 atoms): 108 to 1,222 s each on 16 vCPUs (AMD EPYC, Intel Xeon).", "HSE06 single point, 4 runs (170 atoms): 408 to 921 s each on 16 vCPUs (AMD EPYC, Intel Xeon)."]}